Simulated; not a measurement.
{"formula": "Ba3TiS5", "space_group": "I4/mcm", "property": "point defect", "of": {"defect": "La on Ba's site", "site": ["Ba", "8h", 0.1612, 0.6612, 0]}, "method": {"name": "HSE06 supercell at one k-point, with the atoms held where r²SCAN+rVV10 left them after a search in PBEsol, and corrected for its size", "program": "VASP 6.6.1, with our DFT code for the band gap and the permittivities, and pydefect 0.10.1 for the correction", "known_error": "Twenty donors' levels were 0.13 eV from measured ones on average, but the eight deeper than 0.1 eV were 0.3 off and the worst 1.2."}, "notes": ["Charges from +1 to −1 were calculated, in a supercell of 72 atoms whose images lie 11.9 Å apart. There, at one mean-value k-point, away from Γ, VASP relaxed eleven defect structures with PBEsol, and then, with r²SCAN+rVV10, the best at each charge that the defect held. A relaxation stops, often at its first step in the second functional, once it is predicted to gain under 4 meV more in the first or 8 meV in the second, and that gain is counted. One that runs out of steps may have up to 50 meV left. The size correction (after Kumagai and Oba) uses a static permittivity of 14 to 24 by axis. Of two sites it is on the one that is lowest at a charge of +1, by 0.88 eV in PBEsol. Its other charges were started only there, and on another site its levels may differ.", "Only the nearest neighbours are listed, so longer bonds may be left out.", "The remaining notes are on the crystal's structure and ground state.", "The gap in r²SCAN+rVV10 is typically 20 to 30% too narrow, by our tests."], "caution": "Some of these results are doubtful; see the notes after them.", "values": {"host_band_gap_eV": 2.21, "stable_charges": [1, 0], "transition_levels": [{"charges": "+1/0", "above_valence_band_eV": null, "below_conduction_band_eV": null}]}, "structure": {"cell": {"a": 8.421, "c": 13.869}, "sites": [["Ba", "4a", 0, 0, 0.25], ["Ba", "8h", 0.1612, 0.6612, 0], ["Ti", "4b", 0, 0.5, 0.25], ["S", "4c", 0, 0, 0], ["S", "16l", 0.1492, 0.6492, 0.3478]], "relaxed_in": "r²SCAN+rVV10", "starting_structure": "a measured one from the Crystallography Open Database"}, "ground_state": {"method": "r²SCAN+rVV10", "program": "our DFT code", "energy_above_hull_meV_per_atom": 0, "magnetic_order": "none"}, "notes_on_the_results": {"notes": ["VASP then ran HSE06 on three of the defect's structures and on the perfect cell, with the atoms held. Those are the states that were stable in r²SCAN or might become so, with any other spin that lay lowest in PBEsol but that neither of the two could hold, and the hybrid hasn't tested any other charge. The valence-band top is the perfect cell's highest level, moved by r²SCAN's step from its k-point to the true top, and the gap of 2.2 eV is HSE06's by our DFT code.", "A carrier that is widely spread in r²SCAN isn't shown to be localised in the hybrid. In so small a cell its exchange with itself and the size correction then make its level too deep, so that isn't settled.", "As the Fermi level rises through the gap, the defect's charge goes from +1 to 0. (+1/0) isn't settled, and came out 1.94 eV above the valence-band top and 0.26 eV below the conduction-band bottom. No negative state was found to be stable in the gap (though the crossing (0/−1) lies only 0.09 eV inside the conduction band).", "Counting from the valence-band top, the study from r²SCAN+rVV10's energies, in the same gap, has (+1/0) not settled.", "At a charge of +1, it has 8 S at 2.95 to 3.22 Å, where Ba had 8 S at 3.09 to 3.36 Å. At a charge of 0, with one unpaired electron and 69% of the atoms' spin on four Ti and one La, it has 8 S at 2.95 to 3.20 Å, where Ba had 8 S at 3.09 to 3.36 Å.", "At a charge of 0 the structure wasn't relaxed in the hybrid, and may spread the electron too far in so polar a crystal, so its level may be deeper.", "Where La has a partly filled d or f shell, its levels are less sure, since its structures and spins come from semilocal functionals, and a hybrid too can misplace such a shell. At a charge of −1 the extra electrons spread widely from each of the search's usual starting structures that settled in PBEsol, whose conduction band lies too low. So four distorted starting structures were relaxed again at a k-point where that band lies 0.29 eV higher. None gave a settled structure with those electrons localised in the gap. A DX centre isn't ruled out."]}, "run_times": {"this_property": ["Our DFT code, r²SCAN single point, 2 runs (18 atoms): 11 s (3×3×3 k-mesh) and 15 s (75 k-points) on 4 vCPUs (AMD EPYC).", "Our DFT code, r²SCAN single point with band energies (18 atoms, 3×3×3 k-mesh, bands at 38 k-points): 11 s on 16 vCPUs (AMD EPYC).", "Our DFT code, r²SCAN single point with band energies, 2 runs (18 atoms): 17 s (75 k-points, bands at 4 k-points) and 19 s (3×3×3 k-mesh, bands at 17 k-points) on 4 vCPUs (AMD EPYC).", "Our DFT code, HSE06 single point with band energies (18 atoms, 3×3×3 k-mesh, bands at 3 k-points): 1.9 min on 16 vCPUs (AMD EPYC).", "Our DFT code, r²SCAN DFPT Γ-point phonons, permittivity and Born charges with their ground state (18 atoms, 32 k-points, further k-points of its own for the field's response): 56 s on 16 vCPUs (AMD EPYC).", "pydefect, finite-size charge corrections, 21 runs: 3 to 6 s each on 4 vCPUs (AMD EPYC), summing to 78 s.", "Its runs, timed or not, include those on the perfect crystal, and the semilocal search for the defect's structures."]}}